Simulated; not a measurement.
{"formula": "LaRh4Sn6", "space_group": "I-42m", "property": "orbital make-up of the electronic states", "method": {"name": "r²SCAN, with Löwdin's projections of the states", "program": "our DFT code", "known_error": "In our tests on 61 crystals, our DFT code and VASP agreed within 0.05 eV on a centre and 1 point on a share nine times in ten, but another choice of orbitals often changes a share by 10 to 60% of itself, and typically moves a centre by 0.1 eV, or by 0.3 for an early metal's d and 0.7 for a metal's p."}, "notes": ["Our DFT code projects the states on free atoms' orbitals, made orthogonal by Löwdin's method, and our own script averages over energy, so counts and shares are approximate.", "A shell's centre is the mean energy of the middle 80% of its filled states, over all its element's atoms, and its marks are the means around their 10% and 90% points. Its count includes its share of the bonds, so a formally empty shell has one too.", "Energies are from the Fermi level, and states are counted down to −12 eV, or −17 for La 5d, Sn 5s and Sn 5p. A shell may have gaps between its marks, so its centre is a mean and needn't be a level. Weight in a distant band can pull a mark far out, and the centre too.", "Densities of states are of both spins, and are converged to about 5%, except beside narrow peaks and in dips. Those at the Fermi level are averaged over about 0.1 eV, so beside a steep edge they take in its tail.", "The rest of the states lies in shells that aren't named, such as most elements' outer s, or in no orbital, as between the atoms. Most metals' empty p shells aren't projected on, so their neighbours' counts and shares take in part of that weight.", "The d shell of La is wide enough to take in part of the neighbours' states, so its weight in the filled states and at the Fermi level can be too high.", "The f shell of La is empty in the free atom, so its count is mixed in from other states, and its weight in the filled states and at the Fermi level depends much on the projection.", "These states are calculated without spin–orbit coupling, which would split Sn 5p."], "structure": {"cell": {"a": 7.014, "c": 9.649}, "sites": [["La", "2a", 0, 0, 0], ["Rh", "8i", 0.1807, 0.1807, 0.417], ["Sn", "4c", 0, 0.5, 0], ["Sn", "8i", 0.1717, 0.1717, 0.6968]], "relaxed_in": "r²SCAN", "starting_structure": "a calculated one from the Open Quantum Materials Database"}, "values": {"filled_shells": {"La 5d": {"electrons_per_atom": 2.1, "centre_eV": -3.13, "lower_mark_eV": -7.8, "upper_mark_eV": -0.8}, "La 4f": {"electrons_per_atom": 0.2, "centre_eV": -2.13, "lower_mark_eV": -4.8, "upper_mark_eV": -0.5}, "Rh 4d": {"electrons_per_atom": 8.5, "centre_eV": -3.08, "lower_mark_eV": -5.1, "upper_mark_eV": -1.7}, "Sn 5s": {"electrons_per_atom": 1.4, "centre_eV": -8.04, "lower_mark_eV": -10.0, "upper_mark_eV": -3.8}, "Sn 5p": {"electrons_per_atom": 2.5, "centre_eV": -3.53, "lower_mark_eV": -7.0, "upper_mark_eV": -1.1}}, "states_at_the_fermi_level_per_eV_per_atom": 0.34, "mean_states_per_eV_per_atom_in_ranges_from_the_fermi_level": {"−1.5 to 0 eV": 0.32, "−0.3 to 0 eV": 0.3, "0 to 0.3 eV": 0.52, "0 to 1.5 eV": 0.55}, "shares_at_the_fermi_level_percent": {"Rh 4d": 41, "Sn 5p": 39, "La 5d": 10, "Sn 5s": 5, "La 4f": 2, "the rest": 3}, "states_at_the_fermi_level_per_eV_per_atom_of_its_element": {"La 5d": 0.39, "La 4f": 0.064, "Rh 4d": 0.38, "Sn 5s": 0.031, "Sn 5p": 0.24}}, "ground_state": {"method": "r²SCAN", "program": "our DFT code", "energy_above_hull_meV_per_atom": 0, "magnetic_order": "none"}, "notes_on_the_results": {"notes": ["Within 1.5 eV of the Fermi level the density of states, per eV and atom and averaged over about 0.1 eV, is highest (0.69) at +0.90 eV. Within 1.5 eV of the Fermi level it is lowest (0.23) at −0.45 eV."]}, "run_times": {"this_property": ["Our DFT code, r²SCAN single point with density of states (11 atoms, 7×7×7 k-mesh, 13×13×13 k-mesh for the density of states): 59 s on 16 vCPUs (AMD EPYC)."]}}